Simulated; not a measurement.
{"formula": "La2Zn3Al5", "space_group": "Ibam", "property": "Bader charges", "method": {"name": "r²SCAN, with Bader's analysis of the density", "program": "our DFT code", "known_error": "In our tests on over 100 crystals, our DFT code's and VASP's mean charges of an element differed by 0.01 e in the median, and by about 0.3 e at most, in perchlorates, where our DFT code's match a calculation with all the electrons."}, "notes": ["Sites are numbered by element in the order of the structure's list, and are given only where an element's atoms differ by 0.05 e or more.", "A Bader charge is not an oxidation state: in a salt it's usually smaller, and in an alloy it also counts how the atoms share the space.", "Our own script averages the atoms' charges, and gives any maximum of the density on a bond between two like atoms of a non-metal or metalloid to those atoms.", "Electrons between the atoms, as in an electride, count as an atom's unless the density has a maximum there."], "structure": {"cell": {"a": 10.882, "b": 12.162, "c": 6.073}, "sites": [["La", "8j", 0.2472, 0.1263, 0], ["Zn", "4a", 0, 0, 0.25], ["Zn", "8j", 0.137, 0.3782, 0], ["Al", "4b", 0.5, 0, 0.25], ["Al", "8g", 0, 0.2571, 0.25], ["Al", "8j", 0.1336, 0.8773, 0]], "relaxed_in": "r²SCAN", "starting_structure": "a calculated one from the Alexandria database"}, "values": {"mean_charges_e": {"La": 1.38, "Zn": -1.42, "Al": 0.3}, "charges_of_unlike_sites_e": {"Zn1": -0.97, "Zn2": -1.65, "Al1": 0.68, "Al2": 0.21, "Al3": 0.21}, "mean_basin_volumes_Å3": {"La": 23.3, "Zn": 23.6, "Al": 16.7}}, "ground_state": {"method": "r²SCAN", "program": "our DFT code", "energy_above_hull_meV_per_atom": 1, "magnetic_order": "none"}, "run_times": {"this_property": ["Our DFT code, r²SCAN single point with Bader charges (20 atoms, 256 k-points): 29 s on 16 vCPUs (AMD EPYC)."]}}